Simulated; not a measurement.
{"formula": "La2RhPt7Ge", "space_group": "Amm2", "property": "optical response and colour of a metal", "method": {"name": "r²SCAN", "program": "dft", "known_error": "In our tests on 21 metals, its reflectance near 633 nm missed the measured one by 4 percentage points in the median, but by 19 to 28 in copper, TiN and AuAl₂, and in an earlier test by 38 in VN."}, "notes": ["The spectrum is that of independent particles, without local fields or spin–orbit coupling. The free electrons' damping isn't calculated, but taken as 0.1 eV. The transitions between bands are smeared by 0.1 eV, and their lifetimes, which would smooth peaks and dips, are left out.", "A reflectance is a flat surface's at normal incidence, and the colour is that of its mirror reflection in daylight. They and ε are means over polarisations. The film is free-standing and has that mean ε, and the sunlight is AM1.5G. The sphere is far smaller than the wavelength, and a value for a range is a mean over photon energy.", "r²SCAN misplaces the f levels of La, so the transitions from or to them are unreliable.", "The lowest plasmon is taken as the first energy at which ε₁ rises through zero with an ε₂ under 2, or under 5 if that zero is sharp."], "structure": {"cell": {"a": 4.28, "b": 17.793, "c": 5.462}, "sites": [["La", "4d", 0, 0.1219, 0], ["Rh", "2a", 0, 0, 0.4983], ["Pt", "2b", 0.5, 0, 0.1609], ["Pt", "4d", 0, 0.2022, 0.4969], ["Pt", "4e", 0.5, 0.1136, 0.4954], ["Pt", "4e", 0.5, 0.2503, 0.7442], ["Ge", "2b", 0.5, 0, 0.7304]], "relaxed_in": "r²SCAN", "starting_structure": "a calculated one, made by putting other elements into a structure from the Materials Project or the Crystallography Open Database and relaxing it with the learned potential PET-OMat"}, "values": {"unscreened_plasma_energy_of_free_electrons_eV": 3.47, "least_unscreened_plasma_energy_over_polarisations_eV": 2.52, "polarisation_of_plasmon_and_onset": "along a", "lowest_plasmon_eV": null, "interband_onset_eV": null, "reflectance_percent": {"450 nm": 54, "550 nm": 59, "633 nm": 63, "650 nm": 63}, "permittivity_at_633_nm": {"ε1": -6.8, "ε2": 24}, "interband_ε2": {"0.5 eV": 75, "0.75 eV": 52, "1 eV": 43, "1.25 eV": 43, "1.5 eV": 35, "2 eV": 23, "3 eV": 13, "5 eV": 7.1}, "plasmonic_quality_−ε1/ε2_at_633_nm": 0.29, "colour_CIELAB": {"L*": 81, "a*": 1, "b*": 5, "C*": 6}, "sunlight_absorbed_by_an_opaque_piece_percent": 38, "daylight_through_a_10_nm_film_percent": 22, "width_of_hyperbolic_range_eV": 0.0, "absorption_of_a_small_sphere_in_water_um2_per_um3": {"400 to 700 nm": 16, "700 to 1350 nm": 3.8}, "mean_interband_ε2_from_800_to_2500_nm": 47}, "ground_state": {"method": "r²SCAN", "program": "dft", "energy_above_hull_meV_per_atom": 8, "magnetic_order": "none"}, "notes_on_the_results": {"notes": ["The free electrons' plasma energy is 3.47 eV (4.3 along a, 2.5 along b and 3.4 along c). The plasmon is given for light polarised along a, where the crystal conducts best. That polarisation's ε₁ first rises through zero at 6.46 eV, but with an ε₂ of 4.1 that is too damped to count as a plasmon. With such a loss a zero counts only if its width is under a fifth of its energy, and this one's width is 3.82 eV. That polarisation has no plasmon up to 24 eV.", "For light polarised along a, the ε₂ of the transitions between bands is already over 1 at 0.3 eV, the lowest energy that is looked at, so no onset is given.", "At 633 nm, by axis, ε is −13 + 21i along a, −6.0 + 25i along b and −1.0 + 24i along c. Depending on the polarisation, it reflects 69% along a, 62% along b and 58% along c, a contrast of 11 points.", "The absorption of a small sphere of it in water has no strong, clear peak between 0.5 and 5 eV, but rises to 70 μm² per μm³ by 5 eV. The sphere's plasmon needs ε₁ near −3.5 and a small ε₂.", "From 6.46 eV to 8 eV, the highest that is looked at, ε₁ is negative for one polarisation and positive for another, and that is the widest of several such stretches. But to count as hyperbolic it has to be larger in size than ε₂ in both, and no such range is 0.05 eV wide. Within that stretch it comes nearest at 7.35 eV, where ε is 0.36 + 4.4i along a, −0.18 + 4.6i along b and −0.47 + 5.6i along c."]}, "run_times": {"this_property": ["r²SCAN single point with independent-particle optics (11 atoms, 270 k-points, 135-point k-mesh for the optics, 216 bands, k·p interpolation between the k-points): 3.0 min on 4 vCPUs (AMD EPYC)."]}}